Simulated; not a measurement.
{"formula": "CsEuMgTe3", "space_group": "Cmcm", "property": "magnetic ground state among collinear orders", "method": {"name": "r²SCAN+rVV10", "program": "dft", "known_error": "On compounds whose moments are Eu's in our tests, it told rightly whether a magnet has a net moment or is an antiferromagnet in 40 of 65, gave a net moment to 25 of the 51 antiferromagnets, and gave moments to all 6 that have no magnetic order. Its competing phases and elements may have used any of our builds. Put on one zero, their energies agreed within 0.13 meV per atom in nine of ten, but about one magnetic run in fifty ended in another state."}, "notes": ["The moments are spins alone, and a site's is that within a sphere whose radius is about 0.4 of its atom's shortest bond.", "A label such as Te1 counts that element's sites, in the structure's order.", "The values with spin–orbit coupling rest on a further run, with no atom moved and the spins started along c. All the others leave it out.", "r²SCAN puts Eu's filled 4f levels too high, which narrows the gap of a compound of divalent Eu or closes it, and its volume can be 5% too small."], "caution": "Some of these results are doubtful; see the notes after them.", "values": {"magnetic_order": "antiferromagnetic", "kind_of_order_is_decided_in_this_method": false, "net_moment_μB_per_formula_unit": 0.0, "site_moments_μB": {"Eu": [6.57, -6.57], "Te1": [0.06, -0.06], "Te2": [0.14, -0.14]}, "with_spin_orbit": {"sizes_of_spin_moments_μB": {"Eu": 6.55}}, "without_it_on_the_same_k_points": {"sizes_of_spin_moments_μB": {"Eu": 6.57}}, "list_of_orders": [{"order": "the ground state's order (spins opposed in none of the Eu–Eu pairs at 4.63 Å, none at 6.07 Å and all at 8.55 Å)", "energy_meV_per_magnetic_atom": -1.9}, {"order": "parallel spins", "energy_meV_per_magnetic_atom": 0}, {"order": "spins opposed in none of the Eu–Eu pairs at 4.63 Å, half at 6.07 Å and all at 8.55 Å", "energy_meV_per_magnetic_atom": 1.4}, {"order": "spins opposed in none of the Eu–Eu pairs at 4.63 Å, half at 6.07 Å and none at 8.55 Å", "energy_meV_per_magnetic_atom": 3.6}, {"order": "spins opposed in none of the Eu–Eu pairs at 4.63 Å, all at 6.07 Å and all at 8.55 Å", "energy_meV_per_magnetic_atom": 4.6}]}, "structure": {"cell": {"a": 4.626, "b": 16.459, "c": 12.15}, "sites": [["Cs", "4c", 0, 0.2574, 0.25], ["Eu", "4a", 0, 0, 0], ["Mg", "4c", 0, 0.5387, 0.25], ["Te", "4c", 0, 0.9407, 0.25], ["Te", "8f", 0, 0.3736, 0.5549]], "relaxed_in": "r²SCAN+rVV10", "starting_structure": "a calculated one, made by putting other elements into a structure from the Materials Project or the Crystallography Open Database and relaxing it with the learned potential PET-OMat"}, "ground_state": {"method": "r²SCAN+rVV10", "program": "dft", "energy_above_hull_meV_per_atom": 59}, "notes_on_the_results": {"notes": ["By their coarse meshes of k-points, the list's energies can be several meV off.", "The magnetic order is undecided, since the lowest states are too close to rank with confidence. One of them has a net moment of 6.0 μB per formula unit, and the values are for another. Spins are parallel out to 7.64 Å, and opposed in all of the Eu–Eu pairs at 8.55 Å and in none at 9.25 Å. The spins form alternating (010) layers, 8.2 Å apart. The pairs that Te bridges at over 140° are Eu–Te–Eu at 6.07 Å (144°), all parallel.", "This is the lowest state found from ten collinear starts. The list's distances and energies, per Eu, are from rougher runs with fewer k-points, on the structure relaxed from parallel spins. With the full k-points, and relaxed only where that promised a gain, this state lies 2.5 meV per Eu below parallel spins. Relaxing this order promised next to no gain, so its structure is the one to which the parallel start relaxed. The list leaves out further states, from +6.7 up.", "r²SCAN+rVV10 can choose the wrong magnetic order in a metal."]}}